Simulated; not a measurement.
{"reaction": "B(vinyl)3 → BH(vinyl)2 + C2H2", "what": "β-Hydride elimination from vinyl in trivinylborane, in the gas", "ligands": {"vinyl": "vinyl"}, "about": "Each species is calculated as one uncharged molecule in vacuum, in its lowest form found, whatever its form in a real solid, liquid or vapour. Molecules are chosen to fill series, and some have never been made.", "series": ["β-Hydride elimination from vinyl in M(vinyl)3, in the gas", "β-Hydride elimination from X in BX3, in the gas", "β-Hydride elimination from vinyl in B(vinyl)Z2, in the gas"], "method": {"program": "The DFT code, in Gaussian basis sets, with all electrons and scalar relativity (X2C).", "structures": "Shapes, conformers and spins were searched with the learned potential OrbMol-v2. The lowest few of each spin were then relaxed in PBE0-D3(BJ), which also gave the harmonic vibrations. That used x2c-TZVPPall on C and H, and the energies' basis on other atoms.", "energies": "Single points on those structures, each with a search for lower electronic states, in x2c-TZVPPall (quadruple zeta from K on) with added diffuse functions, and with no counterpoise correction. Open shells are unrestricted, and so is a singlet where that lowers it. Each species has the spin that is lowest in ωB97M-V, which is the main method. ωB97M(2) is a double hybrid.", "CCSD(T)": "On restricted Hartree–Fock orbitals, in x2c-TZVPPall, plus MP2's change on going to x2c-QZVPPall with added diffuse functions. Hf to Hg instead have cc-pwCVTZ-PP and cc-pwCVQZ-PP, with core potentials. The valence is correlated, with any shells just under it, and the rest is frozen. It isn't extrapolated to a complete basis.", "thermal_terms": "An ideal gas at 1 bar, of rigid rotors with PBE0-D3(BJ)'s unscaled harmonic vibrations. The entropy of modes under about 100 cm⁻¹ is damped by Grimme's formula. Only one conformer counts, so entropies and free energies of floppy molecules are rough. All the methods share these terms, and the spin–orbit shift.", "charges_and_bond_orders": "Intrinsic charges and spin populations come from the DFT code's own form of intrinsic atomic orbitals, and bond orders are Wiberg–Mayer indices in similar orbitals.", "spin_orbit_coupling": "Only degenerate radicals' first-order lowering is counted, from their PBE0 orbitals, or for a free atom from the DFT code's built-in PBE atom."}, "check_against_measurements": "This kind of step is unchecked, as the check had no such case. On 16 measured enthalpies of reductive elimination (of H2, CH4, SiH4 or a halogen, mostly from groups 13 and 14), ωB97M-V is off by a mean of 11 kJ/mol (3.7%), and passes the marks that were set beforehand.", "check_of_the_search": "Of 139 random reactions that were searched again, with 2.5 times the effort and other random starts, 0 of 263 species and 2 of 32 saddles came out over 4 kJ/mol lower. The largest fall in a barrier was 41 kJ/mol (13%). The reaction enthalpies moved by a mean of 0.1 kJ/mol (0.04%). That leaves out 1 whose repeat hadn't ended.", "products_less_reactants": {"enthalpy_at_298_K_kJ_per_mol": {"ωB97M-V": 188.6, "PBE0-D3(BJ)": 211.1, "r²SCAN-D4": 202.1, "ωB97M(2)": 185.0, "CCSD(T)": 183.7}, "agreement": "The 5 values agree on its sign. They span 27 kJ/mol, or 15% of ωB97M-V's.", "its_parts_kJ_per_mol": {"ωB97M-V electronic energy": 204.6, "spin–orbit shift": 0.0, "PBE0-D3(BJ) zero-point energy": -19.3, "heating to 298 K": 3.3}, "PBE0-D3(BJ)_entropy_at_298_K_J_per_mol_K": 148, "ωB97M-V_Gibbs_energy_at_1_bar_kJ_per_mol": {"298 K": 145, "500 K": 112, "700 K": 80}, "D3(BJ)_dispersion's_part_of_PBE0's_value_kJ_per_mol": 10.4}, "barrier": {"path": "One step, in the reactant's spin, in which a hydrogen moves from the ligand's β carbon to the centre, through a four-membered ring. No other mechanism was searched, and one may be faster.", "search": "It's the lowest found in 48 tries with the learned potential OrbMol-v2, refined in PBE0-D3(BJ). It was followed downhill to both sides in PBE0-D3(BJ) too.", "check_against_measurements": "This reaction counts as unchecked, as the check had too few cases like it. A check on 9 measured activation energies (of β-hydride elimination from alkyls of B, Al and Ga, and of the decay of SiH4, Si2H6 and GeH4) missed its marks, as only 5 gave a saddle in PBE0. With ωB97M-V added for such saddles, 9 of the same cases give one, and ωB97M-V is off by a mean of 10 kJ/mol (6.3%), and most on Si2H6, whose saddle lies under its products. Its changes between like molecules are 83% off, and too few are clear for a verdict.", "from_the_separate_reactants_to_the_saddle_without_tunnelling": {"enthalpy_at_298_K_kJ_per_mol": {"ωB97M-V": 206.4, "PBE0-D3(BJ)": 223.8, "r²SCAN-D4": 217.8, "ωB97M(2)": 207.1, "CCSD(T)": 205.4}, "agreement": "The 5 values agree on its sign. They span 18 kJ/mol, or 9% of ωB97M-V's.", "its_parts_kJ_per_mol": {"ωB97M-V electronic energy": 221.8, "spin–orbit shift": 0.0, "PBE0-D3(BJ) zero-point energy": -16.1, "heating to 298 K": 0.8}, "PBE0-D3(BJ)_entropy_at_298_K_J_per_mol_K": 17, "ωB97M-V_Gibbs_energy_at_1_bar_kJ_per_mol": {"298 K": 201, "500 K": 197, "700 K": 191}, "D3(BJ)_dispersion's_part_of_PBE0's_value_kJ_per_mol": -3.2}, "saddle_in_PBE0-D3(BJ)": {"imaginary_wavenumber_cm⁻¹": 89, "breaking": [{"bond": "C–H", "length_Å": 2.429, "order": 0.0}, {"bond": "B–C", "length_Å": 2.377, "order": 0.17}], "forming": [{"bond": "B–H", "length_Å": 1.205, "order": 0.93}], "moving_hydrogen's_intrinsic_charge_e": 0.02, "centre's_intrinsic_charge_e": 0.09, "atoms_Å": "B 0.000 0.000 0.000; C 0.659 0.373 -2.438; C 0.603 -0.437 -1.380; H 0.216 1.364 -2.407; H 1.154 0.090 -3.362; H 1.073 -1.416 -1.468; C -1.724 -1.455 0.698; C -1.883 -1.365 -0.491; H 0.500 -0.514 0.969; H -1.619 -1.549 1.753; H -2.054 -1.298 -1.539; C -1.875 1.856 0.084; C -0.625 1.419 0.195; H -2.696 1.191 -0.161; H -2.135 2.896 0.251; H 0.122 2.169 0.470"}}, "rates": {"method": "Transition-state theory for this one path, with no tunnelling or recrossing. It's capped where the step or its reverse would outrun the collisions of hard spheres 5 Å across. It's the forward rate alone, in the high-pressure limit, so a small molecule at a reactor's pressure can be far slower, and a surface far faster. The rates aren't checked against measurements, and an error of 10 kJ/mol changes one 8-fold at 300 °C. The methods share their entropies, whose error can be tenfold too, and isn't in the spread.", "200 °C": {"log10_of_the_rate_per_s": {"ωB97M-V": -8.8, "PBE0-D3(BJ)": -10.7, "r²SCAN-D4": -10.0, "ωB97M(2)": -8.9, "CCSD(T)": -8.7}, "spread_across_methods_in_powers_of_ten": 2.0, "in_ωB97M-V": {"set_by": "the saddle", "ΔH_kJ_per_mol": 208, "log10_of_the_prefactor_of_exp(−ΔH/RT)_per_s": 14.1}}, "300 °C": {"log10_of_the_rate_per_s": {"ωB97M-V": -4.7, "PBE0-D3(BJ)": -6.3, "r²SCAN-D4": -5.7, "ωB97M(2)": -4.7, "CCSD(T)": -4.6}, "spread_across_methods_in_powers_of_ten": 1.7, "in_ωB97M-V": {"set_by": "the saddle", "ΔH_kJ_per_mol": 208, "log10_of_the_prefactor_of_exp(−ΔH/RT)_per_s": 14.3}}, "400 °C": {"log10_of_the_rate_per_s": {"ωB97M-V": -1.8, "PBE0-D3(BJ)": -3.1, "r²SCAN-D4": -2.6, "ωB97M(2)": -1.8, "CCSD(T)": -1.7}, "spread_across_methods_in_powers_of_ten": 1.4, "in_ωB97M-V": {"set_by": "the saddle", "ΔH_kJ_per_mol": 208, "log10_of_the_prefactor_of_exp(−ΔH/RT)_per_s": 14.4}}}, "species": [{"species": "B(vinyl)3", "name": "trivinylborane", "formula": "C6H9B", "spin": "singlet", "starts_relaxed": {"by the learned potential": 48, "by DFT, until clearly higher": 2}, "in_PBE0-D3(BJ)": {"bonds_to_the_centre": [{"ligand": "vinyl", "count": 3, "distances_Å": {"B–C": 1.555}, "bond_order": 1.04, "relaxed_force_constant_N_per_m": 392, "ligand's_intrinsic_charge_e": -0.08}], "angles_degrees": {"C–B–C": [120]}, "centre's_charge_e": {"intrinsic": 0.25, "Bader": 2.02}, "dipole_moment_D": 0.09, "highest_filled_level_eV": -7.72, "orbital_gap_eV": 5.56, "zero_point_energy_kJ_per_mol": 347.7, "entropy_at_298_K_J_per_mol_K": 366, "strongest_harmonic_infrared_bands_[cm⁻¹,km/mol]": [[991, 63], [1015, 91], [1188, 150], [1459, 199], [1680, 139]], "atoms_Å": "B 0.000 0.000 0.000; C 2.047 0.450 -1.463; C 1.259 -0.412 -0.815; H 1.849 1.516 -1.467; H 2.928 0.131 -2.013; H 1.549 -1.459 -0.871; C -0.361 -2.325 0.999; C -0.770 -1.065 0.832; H 0.554 -2.695 0.547; H -0.915 -3.041 1.598; H -1.699 -0.794 1.331; C -1.492 1.943 0.732; C -0.489 1.476 -0.017; H -2.046 1.303 1.410; H -1.801 2.983 0.705; H 0.004 2.202 -0.662"}}, {"species": "BH(vinyl)2", "name": "divinylborane", "formula": "C4H7B", "spin": "singlet", "starts_relaxed": {"by the learned potential": 32, "by DFT, until clearly higher": 2}, "in_PBE0-D3(BJ)": {"bonds_to_the_centre": [{"ligand": "H", "count": 1, "distances_Å": {"B–H": 1.202}, "bond_order": 0.96, "relaxed_force_constant_N_per_m": 358, "ligand's_intrinsic_charge_e": 0.0}, {"ligand": "vinyl", "count": 2, "distances_Å": {"B–C": 1.54}, "bond_order": 1.08, "relaxed_force_constant_N_per_m": 421, "ligand's_intrinsic_charge_e": -0.07}], "angles_degrees": {"C–B–C": [123], "C–B–H": [118]}, "centre's_charge_e": {"intrinsic": 0.12, "Bader": 1.98}, "dipole_moment_D": 0.35, "highest_filled_level_eV": -7.86, "orbital_gap_eV": 5.71, "zero_point_energy_kJ_per_mol": 256.9, "entropy_at_298_K_J_per_mol_K": 314, "strongest_harmonic_infrared_bands_[cm⁻¹,km/mol]": [[1031, 70], [1163, 135], [1463, 156], [1669, 185], [2570, 98]], "atoms_Å": "B 0.000 0.000 0.000; H -1.081 0.412 -0.327; C -1.049 -1.851 1.333; C 0.064 -1.239 0.912; H -2.027 -1.481 1.040; H -1.035 -2.726 1.976; H 1.019 -1.650 1.236; C 1.146 1.810 -1.309; C 1.249 0.739 -0.515; H 2.009 2.350 -1.688; H 0.171 2.185 -1.606; H 2.251 0.405 -0.246"}}, {"species": "C2H2", "name": "acetylene", "formula": "C2H2", "smiles": "C#C", "spin": "singlet"}], "run_times": ["search over shapes, conformers and spins, with the learned potential OrbMol-v2, 3 runs (4 to 16 atoms): 14 to 76 s each on 4 vCPUs (AMD EPYC).", "PBE0-D3(BJ) relaxations and vibrations, in the DFT code (16 atoms): 79 s on 8 vCPUs (AMD EPYC).", "single points in four functionals, with PBE0's charges and bond orders, in the DFT code, 2 runs (16 atoms): 67 to 70 s each on 8 vCPUs (AMD EPYC).", "PBE0-D3(BJ) relaxations and vibrations, in the DFT code, 2 runs (4 to 12 atoms): 8 to 69 s each on 4 vCPUs (AMD EPYC).", "single points in four functionals, with PBE0's charges and bond orders, in the DFT code, 2 runs (4 to 12 atoms): 18 to 65 s each on 4 vCPUs (AMD EPYC).", "CCSD(T) in a triple-zeta basis, and MP2 in a quadruple-zeta one, in the DFT code, 2 runs (16 atoms): 93 to 94 s each on 16 vCPUs (AMD EPYC, Intel Xeon).", "CCSD(T) in a triple-zeta basis, and MP2 in a quadruple-zeta one, in the DFT code (12 atoms): 35 s on 8 vCPUs (AMD EPYC).", "CCSD(T) in a triple-zeta basis, and MP2 in a quadruple-zeta one, in the DFT code (4 atoms): 8 s on 4 vCPUs (AMD EPYC).", "search for the saddle point, with the learned potential OrbMol-v2 (16 atoms): 270 s on 4 vCPUs (AMD EPYC).", "PBE0-D3(BJ) saddle search and vibrations, in the DFT code (16 atoms): 303 s on 8 vCPUs (AMD EPYC)."]}